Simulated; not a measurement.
{"formula": "MgIn3Sn3", "space_group": "R-3", "property": "Bader charges", "method": {"name": "r²SCAN, with Bader's analysis of the density", "program": "our DFT code", "known_error": "In our tests on over 100 crystals, our DFT code's and VASP's mean charges of an element differed by 0.01 e in the median, and by about 0.3 e at most, in perchlorates, where our DFT code's match a calculation with all the electrons."}, "notes": ["A Bader charge is not an oxidation state: in a salt it's usually smaller, and in an alloy it also counts how the atoms share the space.", "Our own script averages the atoms' charges, and gives any maximum of the density on a bond between two like atoms of a non-metal or metalloid to those atoms.", "Electrons between the atoms, as in an electride, count as an atom's unless the density has a maximum there.", "The values leave out spin–orbit coupling.", "The remaining notes are on the crystal's structure and ground state.", "r²SCAN puts grey tin, the reference for Sn, about 0.1 eV per atom too far below white tin, the metal (against the real difference in Mehl et al., arXiv:2010.07168). So a metal's formation energy can be about 0.1 eV too high for each Sn atom, as our fit to measured intermetallics also finds, with a wide scatter. That changes its energy above the hull only where elemental Sn is a competing phase."], "structure": {"cell": {"a": 8.818, "c": 16.132}, "sites": [["Mg", "6c", 0, 0, 0.2444], ["In", "18f", 0.0561, 0.2361, 0.4153], ["Sn", "18f", 0.0595, 0.2452, 0.9173]], "relaxed_in": "r²SCAN", "starting_structure": "a calculated one from the Alexandria database"}, "values": {"mean_charges_e": {"Mg": 1.42, "In": -0.12, "Sn": -0.35}, "mean_basin_volumes_Å3": {"Mg": 8.9, "In": 27.2, "Sn": 30.2}}, "ground_state": {"method": "r²SCAN", "program": "our DFT code", "energy_above_hull_meV_per_atom": 120, "magnetic_order": "none"}, "run_times": {"this_property": ["Our DFT code, r²SCAN single point with Bader charges (14 atoms, 324 k-points): 28 s on 16 vCPUs (Intel Xeon)."]}}